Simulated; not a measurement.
{"formula": "SrMnRhAs2", "space_group": "I-4m2", "property": "relaxed structure and formation energy", "method": {"name": "r²SCAN", "program": "dft", "known_error": "On magnetic metals in our tests, it missed measured formation enthalpies by 0.08 eV per atom and volumes by 2% on average. Its competing phases and elements may have used any of our builds. Put on one zero, their energies agreed within 0.13 meV per atom in nine of ten, but about one magnetic run in fifty ended in another state."}, "notes": ["A learned potential took the relaxation's first steps, and DFT finished it. No distortion of lower symmetry was looked for, except any that an order of spins or orbitals brings, so the crystal may be unstable against one.", "The hull is built from a list of measured and predicted phases of these elements, in the same method. Most of those were relaxed by a learned potential and then loosely by DFT, which in a few left the potential's cell as it was.", "In our tests the cohesive energies of 22 transition metals missed by 0.4 eV per atom on average, and a compound carries its elements' errors in proportion.", "The states at the Fermi level are averaged over about 0.1 eV.", "Our list of phases has no other structure of this formula, so none was compared.", "r²SCAN can give a metal moments that are too large, or that the real one lacks, and can choose the wrong order."], "caution": "Some of these results are doubtful; see the notes after them.", "structure": {"cell": {"a": 4.063, "c": 12.236}, "sites": [["Sr", "2a", 0, 0, 0], ["Mn", "2c", 0, 0.5, 0.25], ["Rh", "2d", 0, 0.5, 0.75], ["As", "4e", 0, 0, 0.3671]], "relaxed_in": "r²SCAN", "before_relaxation": {"source": "a calculated one from the Alexandria database", "space_group": "I-4m2", "cell": {"a": 4.04, "c": 12.38}, "sites": [["Sr", "2a", 0, 0, 0], ["Mn", "2c", 0, 0.5, 0.25], ["Rh", "2d", 0, 0.5, 0.75], ["As", "4e", 0, 0, 0.3646]]}}, "values": {"formation_energy_eV_per_atom": -0.848, "energy_above_hull_meV_per_atom": 61, "cohesive_energy_eV_per_atom": 4.09, "band_gap_eV": 0.0, "states_at_fermi_level_per_eV_per_atom": 0.42, "unenhanced_sommerfeld_coefficient_mJ_per_K2_per_mol_of_atoms": 0.99, "density_g_per_cm3": 6.5, "volume_Å3_per_atom": 20.19, "magnetic_order": "antiferromagnetic", "kind_of_order_is_decided_in_this_method": true, "net_moment_μB_per_formula_unit": 0.0, "dimensions_of_bonding": 3, "is_polar": false, "nearest_neighbours_Å": {"Mn–As": 2.49, "Rh–As": 2.49, "Sr–As": 3.3}, "neighbours": {"Sr": "8 As at 3.30 Å [distorted SrAs₈ cube]", "Mn": "4 As at 2.49 Å and 4 Rh at 2.87 Å [MnAs₄ tetrahedron]", "Rh": "4 As at 2.49 Å and 4 Mn at 2.87 Å [RhAs₄ tetrahedron]", "As": "2 Mn at 2.49 Å, 2 Rh at 2.49 Å and 4 Sr at 3.30 Å"}, "shortest_distances_of_other_pairs_Å": {"Sr–Mn": 3.67, "Sr–Rh": 3.67}, "lowest_mixture_of_other_formulas": [{"formula": "SrMn2As2", "space_group": "P-3m1", "share_of_atoms": 0.5, "formation_energy_eV_per_atom": -0.929, "structure_is_from": "the Materials Project"}, {"formula": "SrRh2As2", "space_group": "I4/mmm", "share_of_atoms": 0.5, "formation_energy_eV_per_atom": -0.89, "structure_is_from": "the Materials Project"}], "energy_above_that_mixture_meV_per_atom": 61}, "notes_on_the_results": {"notes": ["Through its 8 As, Sr shares faces with 4 Sr, edges with 4 Sr, 4 Mn and 4 Rh, and corners with 8 Mn and 8 Rh. Through its 4 As, Mn shares edges with 4 Sr and 4 Rh, and corners with 8 Sr and 4 Mn (Mn–As–Mn 110°). Through its 4 As, Rh shares edges with 4 Sr and 4 Mn, and corners with 8 Sr and 4 Rh (Rh–As–Rh 110°).", "The formation energy is relative to fcc Sr (ferromagnetic in r²SCAN, unlike the real metal; the moments lower that metal by about 8 meV per Sr atom), antiferromagnetic δ-Mn (lower in r²SCAN than its usual form), fcc Rh and black As (not its usual form).", "In its magnetic order, a distortion strains the crystal by up to 0.4% and shifts atoms by up to 0.02 Å, which is averaged out in the structure that is given."]}, "run_times": {"relaxation_and_ground_state": ["The learned potential PET-OMat, first guess at the structure, which DFT may not use (5 atoms): 8 s on 4 vCPUs (AMD EPYC).", "r²SCAN single point, 5 runs (spin-polarised): from 10 s (5 atoms, 100 k-points) to 25 s (5 atoms, 864 k-points) on 4 vCPUs (AMD EPYC), summing to 89 s.", "r²SCAN single point, 3 runs (10 atoms, spin-polarised): from 10 s (144 k-points, light settings) to 22 s (480 k-points) on 16 vCPUs (AMD EPYC), summing to 43 s.", "r²SCAN relaxation (5 atoms, 400 k-points, spin-polarised, 6 steps): 28 s on 4 vCPUs (AMD EPYC).", "r²SCAN relaxation (10 atoms, 225 k-points, spin-polarised, 5 steps): 12 s on 16 vCPUs (AMD EPYC).", "r²SCAN single point with band energies (10 atoms, 480 k-points, bands at 314 k-points, spin-polarised): 62 s on 16 vCPUs (AMD EPYC).", "Together these used 40 vCPU-minutes."]}}